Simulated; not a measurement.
{"formula": "Cd2SiO4", "space_group": "Fddd", "property": "relaxed structure and ground state", "method": {"name": "SCAN", "program": "VASP 6.6.1", "in_general": "The crystal is relaxed with density functional theory in VASP, a plane-wave PAW code, using SCAN, a meta-GGA functional, with spin. DFT starts from a learned potential's guess (PET-MAD or PET-OMat) where that lies near the starting structure, and from the starting structure too where the guess goes far. A few collinear magnetic orders are tried wherever a moment survives, and the relaxation keeps the starting symmetry unless such an order lowers it. All this is at 0 K, for perfectly ordered crystals, without zero-point energy, spin–orbit coupling, a Hubbard U or long-range dispersion forces. VASP gives the energies, forces and stresses, and our own optimiser moves the atoms and the cell, with the stress corrected for the finite cutoff."}, "structure": {"origin_choice": 2, "cell": {"a": 5.998, "b": 9.79, "c": 11.858}, "sites": [["Cd", "16f", 0.125, 0.4412, 0.125], ["Si", "8a", 0.125, 0.125, 0.125], ["O", "32h", 0.0305, 0.2706, 0.4488]], "relaxed_in": "SCAN", "starting_structure": "a calculated one from the Materials Project", "before_relaxation": {"space_group": "Fddd", "origin_choice": 2, "cell": {"a": 6.018, "b": 9.836, "c": 11.923}, "sites": [["Cd", "16f", 0.125, 0.4408, 0.125], ["Si", "8a", 0.125, 0.125, 0.125], ["O", "32h", 0.0307, 0.2712, 0.4487]]}}, "values": {"volume_Å3_per_atom": 12.43, "density_g_per_cm3": 6.05, "formation_energy_eV_per_atom": -2.068, "band_gap_eV": 2.1, "least_direct_gap_eV": 2.21, "magnetic_order": "none"}, "notes_on_the_results": {"notes": ["Relaxed Cd₂SiO₄: space group Fddd, 14 atoms in the primitive cell, 12.43 Å³ per atom, 6.05 g/cm³", "Neighbours: Cd has 6 O (2 at 2.20, 2 at 2.38 and 2 at 2.44 Å) [distorted CdO₆ trigonal prism]. Si has 4 O at 1.64 Å [SiO₄ tetrahedron, angles 103 to 115°]. O has 1 Si at 1.64 Å and 3 Cd (1 at 2.20, 1 at 2.38 and 1 at 2.44 Å). The shortest Cd–Si distance is 3.10 Å and Cd–Cd 3.27 Å.", "Formation energy: −2.068 eV per atom, from hcp Cd (space group P6_3/mmc), Si (space group Fd-3m) and O₂ molecules.", "Magnetism: no moments survive from a start with parallel spins.", "Band gap (SCAN): 2.10 eV, indirect, from a point near k = (0, 0, 0.67) to Γ. The least direct gap is 2.21 eV, at Γ. Here k is in the reciprocal axes of the conventional cell."]}, "run_times": {"this_calculation": ["VASP, SCAN single point, 2 runs (14 atoms): 6.2 min (32 k-points, spin-polarised, light settings) and 6.8 min (108 k-points) on 4 vCPUs (AMD EPYC).", "The learned potential PET-OMat, finite-difference Hessian to precondition DFT's relaxation (14 atoms): 11 s on 4 vCPUs (AMD EPYC).", "VASP, SCAN relaxation (14 atoms, 32 k-points, 3 steps): 10 min on 4 vCPUs (AMD EPYC).", "VASP, SCAN single point with band energies (14 atoms, 63 k-points, bands at 101 k-points): 4.0 min on 16 vCPUs (Intel Xeon).", "Together these used 2.6 vCPU-hours."]}}